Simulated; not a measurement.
{"molecule": "BMe2(NC4H8)", "what": "How dimethyl(pyrrolidino)borane ionises, takes up an electron and breaks into ions, in the gas", "formula": "C6H14BN", "ligands": {"Me": "methyl", "NC4H8": "pyrrolidino"}, "about": "Each species is calculated as one molecule in vacuum, in its lowest form found. Molecules are chosen to fill series, and some have never been made.", "series": ["The ions of MMe2(NC4H8), in the gas", "The ions of BMe2X, in the gas", "Ions by the loss of Me from MMe2(NC4H8), in the gas", "Ions by the loss of Me from BMe2X, in the gas", "Ions by the loss of NC4H8 from MMe2(NC4H8), in the gas", "Ions by the loss of X from BMe2X, in the gas"], "method": {"program": "PySCF 2.15.1, with density fitting. Our own code converges most of its orbitals, by direct minimisation, moves the atoms, and does some of its sums in a faster order.", "structures": "Relaxed in ωB97X-D3(BJ) and def2-TZVP (def2-SVP on C and H past 12 atoms), with core potentials beyond Kr, and with diffuse s and p functions for an anion. Differences of its forces gave the harmonic vibrations. Hirshfeld's charges and spins rest on spherical, spin-restricted Hartree–Fock atoms in their ground configurations, with fractional fillings.", "search": "A neutral's shapes, conformers and spins were searched with the learned potential OrbMol-v2, and then with DFT. Each ion was relaxed in its likely spins, first in def2-SVP, from the neutral's structure, from forms that the potential proposed and, with up to 8 atoms, from stretched and bent ones. It's the lowest form that any start reached, even if its bonds changed. Other isomers weren't searched for, and may lie lower.", "energies": "Differences of single points on those structures, with all electrons and scalar relativity (X2C), in x2c-TZVPPall with diffuse s, p and d functions (on H, x2c-TZVPall with a diffuse s). Each electronic state is the lowest found in ωB97X-D3(BJ), and the other methods start from it. Open shells are unrestricted, and so is a singlet where that was found to lower it. The main method is ωB97M-V, whose VV10 term is added after convergence, and B2GP-PLYP is a double hybrid. Each species has the spin that is lowest in ωB97M-V, unless all three other functionals put another lower. PBE0, and r²SCAN more so, tend to spread a hole or an extra electron too widely, which makes such ions too stable. An anion counts only if it holds its electron, in ωB97M-V and at its own structure, since the energy of one that doesn't depends on the basis.", "CCSD(T)": "On BHandHLYP's determinant of the same state, in x2c-QZVPPall with diffuse s to f functions (on H, x2c-TZVPPall with diffuse s and p). The empty orbitals are cut to the natural ones with fillings over about 10⁻⁴, and MP2 adds the rest. The valence is correlated, with the outer core of groups 1 to 12 and the filled d shell of groups 13 and 14. It isn't extrapolated to a complete basis.", "shared_terms": "Every method's value includes the same spin–orbit shift, from two-component X2C with Boettger's screening, in a split-valence basis, with 30% exact and 70% non-collinear Slater exchange, whose spin part is scaled where a transition metal's spin would otherwise change. In tests that scaling itself lowered a state by up to 0.14 eV (2% of an ionisation energy), and which states had it isn't recorded. The shift can also miss much of a degenerate level's lowering, which matters most in small radicals of heavy metals. Adiabatic values and thresholds are for 0 K, with the same unscaled zero-point energies. Vertical ones have none. An affinity is positive where the anion lies below the neutral.", "neutrals_whose_search_was_refined_in_PBE0-D3(BJ)_in_dft": ["BMe2(NC4H8)", "CH3", "BMe2", "NC4H8"]}, "checks_against_measurements": ["On 58 measured vertical ionisation energies of main-group molecules (all closed-shell, and mostly halides, hydrides and organics), ωB97M-V is off by a mean of 0.14 eV (1.3%), which passes the limit of 3% that was set beforehand, as do its trends. Its mean signed error is -0.7%, and its largest is 0.64 eV. Its differences between related molecules are 8% off, and 123 of the 123 that are clearly not zero have the right sign. The other methods' mean errors are PBE0-D3(BJ) 2.6% on 58, r²SCAN-D4 3.9% on 58, B2GP-PLYP-D3(BJ) 1.5% on 58, CCSD(T) 0.8% on 57.", "On 34 measured adiabatic ionisation energies of main-group molecules (mostly small hydrides, halides and alkyls, and none of Ga, In, Sn or Zn), ωB97M-V is off by a mean of 0.16 eV (1.6%), which passes the limit of 3% that was set beforehand, as do its trends. It had no case like this one, so this counts as unchecked.", "On 16 measured thresholds of dissociative ionisation (of halomethanes, three hydrides and three carbonyls), ωB97M-V is off by a mean of 0.25 eV (2.1%), which passes the limit of 3% that was set beforehand, as do its trends. It had no case like this one, so this counts as unchecked.", "Vertical affinities and the other thresholds have no check of their own."], "check_of_the_search": "120 of these molecules, of up to 25 atoms, were drawn at random and calculated again from other starts, with twice the search. Of 63 main-group ones, 59 kept their ionisation energies and adiabatic affinity within 0.05 eV (about 0.5% of an ionisation energy), and in 1 a value changed by over 0.2 eV or only one search found the ion. Of 57 with a transition metal, 54 kept their ionisation energies and adiabatic affinity within 0.05 eV (about 0.5% of an ionisation energy), and in none a value changed by over 0.2 eV or only one search found the ion.", "check_in_a_second_code": "Psi4 1.11 repeated ωB97M-V's single points for 56 small molecules drawn at random, from its own first guess and with no search for the electronic state. Of 99 adiabatic ionisation energies and affinities, 88 agree within 0.02 eV (about 0.2% of an ionisation energy, or 1% of an affinity), and 9 differ by over 0.1 eV. In 8 of those Psi4's total energies are the higher, as they would be if it stopped in a higher state. The median difference is 0.3 meV. ", "ionisation": {"vertical_ionisation_energy": {"eV": {"ωB97M-V": 8.65, "PBE0-D3(BJ)": 8.48, "r²SCAN-D4": 8.37, "B2GP-PLYP-D3(BJ)": 8.68, "CCSD(T)": 8.8}, "agreement": "They agree on its sign, and span 0.43 eV (5% of ωB97M-V's).", "of_which_eV": {"spin–orbit": 0.0}}, "adiabatic_ionisation_energy": {"eV": {"ωB97M-V": 8.17, "PBE0-D3(BJ)": 7.98, "r²SCAN-D4": 7.86, "B2GP-PLYP-D3(BJ)": 8.17, "CCSD(T)": 8.3}, "agreement": "They agree on its sign, and span 0.44 eV (5% of ωB97M-V's).", "of_which_eV": {"zero-point": -0.07, "spin–orbit": 0.0}}, "the_ion's_relaxation_from_the_neutral's_structure_in_ωB97M-V_eV": -0.41, "the_orbital_that_is_emptied_in_ωB97M-V": {"percent_on": {"N 2p": 62, "H 1s": 19, "B 2p": 9, "C 2p": 8}, "rms_radius_Å": 1.6, "without_that_electron_it_is_a": "doublet"}}, "attachment": {"notes": ["At the neutral's structure, BMe2(NC4H8)⁻ isn't bound in these calculations, so no vertical affinity is given.", "No form of BMe2(NC4H8)⁻ was found that holds its electron and lies less than 1 eV above BMe2(NC4H8), in ωB97X-D3(BJ) and without zero-point energy."]}, "breaking": {"a_threshold_is": "The least energy that an electron has to bring, for two parts at rest in their lowest forms. An ion can appear later than that, since no barrier or rate of breaking is calculated, and attachment happens only at the molecule's resonances, which aren't calculated either. A negative threshold means that the step gives out energy. To break a bond into neutrals or an ion pair, an electron usually has to excite the molecule first, which can take several eV more than the energy given. Only the breaks that are listed were calculated, and another, such as one within a ligand or the loss of H2 or HX, may need less.", "breaks": [{"parts": [{"species": "BMe(NC4H8)", "name": "methyl(pyrrolidino)boron", "spins": {"BMe(NC4H8)": "doublet", "BMe(NC4H8)⁺": "singlet", "BMe(NC4H8)⁻": "singlet"}, "in_ωB97M-V_eV": {"adiabatic ionisation energy": 5.35, "adiabatic electron affinity": -0.06}}, {"species": "CH3", "name": "methyl radical", "spins": {"CH3": "doublet", "CH3⁺": "singlet", "CH3⁻": "singlet"}, "in_ωB97M-V_eV": {"adiabatic ionisation energy": 9.74, "adiabatic electron affinity": 0.05}}], "thresholds": [{"bond dissociation energy at 0 K": "BMe2(NC4H8) → BMe(NC4H8) + CH3", "eV": {"ωB97M-V": 4.48, "PBE0-D3(BJ)": 4.27, "r²SCAN-D4": 4.04, "B2GP-PLYP-D3(BJ)": 4.31, "CCSD(T)": 4.39}, "agreement": "They agree on its sign, and span 0.44 eV (10% of ωB97M-V's).", "of_which_eV": {"zero-point": -0.24, "spin–orbit": 0.0}}, {"dissociative ionisation": "e⁻ + BMe2(NC4H8) → BMe(NC4H8)⁺ + CH3 + 2 e⁻", "eV": {"ωB97M-V": 9.83, "PBE0-D3(BJ)": 9.82, "r²SCAN-D4": 9.64, "B2GP-PLYP-D3(BJ)": 9.72, "CCSD(T)": 9.91}, "agreement": "They agree on its sign, and span 0.27 eV (3% of ωB97M-V's).", "of_which_eV": {"zero-point": -0.23, "spin–orbit": 0.0}, "dissociation_energy_of_BMe2(NC4H8)⁺_into_these_in_ωB97M-V_eV": 1.67}, {"dissociative ionisation": "e⁻ + BMe2(NC4H8) → BMe(NC4H8) + CH3⁺ + 2 e⁻", "eV": {"ωB97M-V": 14.22, "PBE0-D3(BJ)": 14.26, "r²SCAN-D4": 14.2, "B2GP-PLYP-D3(BJ)": 14.08, "CCSD(T)": 14.2}, "agreement": "They agree on its sign, and span 0.18 eV (1% of ωB97M-V's).", "of_which_eV": {"zero-point": -0.2, "spin–orbit": 0.0}, "dissociation_energy_of_BMe2(NC4H8)⁺_into_these_in_ωB97M-V_eV": 6.05}, {"dissociative attachment": "e⁻ + BMe2(NC4H8) → BMe(NC4H8)⁻ + CH3", "eV": {"ωB97M-V": 4.55, "PBE0-D3(BJ)": 4.51, "r²SCAN-D4": 4.29, "B2GP-PLYP-D3(BJ)": 4.48, "CCSD(T)": 4.36}, "agreement": "They agree on its sign, and span 0.26 eV (6% of ωB97M-V's).", "of_which_eV": {"zero-point": -0.31, "spin–orbit": 0.0}}, {"dissociative attachment": "e⁻ + BMe2(NC4H8) → BMe(NC4H8) + CH3⁻", "eV": {"ωB97M-V": 4.43, "PBE0-D3(BJ)": 4.34, "r²SCAN-D4": 4.17, "B2GP-PLYP-D3(BJ)": 4.36, "CCSD(T)": 4.34}, "agreement": "They agree on its sign, and span 0.26 eV (6% of ωB97M-V's).", "of_which_eV": {"zero-point": -0.28, "spin–orbit": 0.0}}, {"ion pair": "e⁻ + BMe2(NC4H8) → BMe(NC4H8)⁺ + CH3⁻ + e⁻", "eV": {"ωB97M-V": 9.78, "PBE0-D3(BJ)": 9.89, "r²SCAN-D4": 9.77, "B2GP-PLYP-D3(BJ)": 9.77, "CCSD(T)": 9.86}, "agreement": "They agree on its sign, and span 0.12 eV (1% of ωB97M-V's).", "of_which_eV": {"zero-point": -0.26, "spin–orbit": 0.0}}]}, {"parts": [{"species": "BMe2", "name": "dimethylboron", "spins": {"BMe2": "doublet", "BMe2⁺": "singlet", "BMe2⁻": "singlet"}, "in_ωB97M-V_eV": {"adiabatic ionisation energy": 5.87, "adiabatic electron affinity": 0.06}}, {"species": "NC4H8", "name": "the neutral radical of the pyrrolidino ligand", "spins": {"NC4H8": "doublet", "NC4H8⁺": "singlet", "NC4H8⁻": "singlet"}, "in_ωB97M-V_eV": {"adiabatic ionisation energy, to NC4H8⁺ (rearranged)": 5.19, "adiabatic electron affinity": 0.5}, "notes": ["NC4H8⁺ has 1 stretched or broken C–H bond (2.02 Å) and 1 new N–H contact at a bonding distance (1.02 Å).", "In the search's def2-SVP, the lowest form with the neutral's bonds is a singlet 3.5 eV higher, which may not be a minimum."]}], "thresholds": [{"bond dissociation energy at 0 K": "BMe2(NC4H8) → BMe2 + NC4H8", "eV": {"ωB97M-V": 5.36, "PBE0-D3(BJ)": 5.11, "r²SCAN-D4": 4.91, "B2GP-PLYP-D3(BJ)": 5.28, "CCSD(T)": 5.37}, "agreement": "They agree on its sign, and span 0.46 eV (9% of ωB97M-V's).", "of_which_eV": {"zero-point": -0.24, "spin–orbit": 0.0}}, {"dissociative ionisation": "e⁻ + BMe2(NC4H8) → BMe2⁺ + NC4H8 + 2 e⁻", "eV": {"ωB97M-V": 11.23, "PBE0-D3(BJ)": 11.19, "r²SCAN-D4": 11.02, "B2GP-PLYP-D3(BJ)": 11.28, "CCSD(T)": 11.44}, "agreement": "They agree on its sign, and span 0.42 eV (4% of ωB97M-V's).", "of_which_eV": {"zero-point": -0.25, "spin–orbit": 0.0}, "dissociation_energy_of_BMe2(NC4H8)⁺_into_these_in_ωB97M-V_eV": 3.06}, {"dissociative ionisation": "e⁻ + BMe2(NC4H8) → BMe2 + NC4H8⁺ (rearranged) + 2 e⁻", "eV": {"ωB97M-V": 10.55, "PBE0-D3(BJ)": 10.41, "r²SCAN-D4": 10.31, "B2GP-PLYP-D3(BJ)": 10.46, "CCSD(T)": 10.59}, "agreement": "They agree on its sign, and span 0.28 eV (3% of ωB97M-V's).", "of_which_eV": {"zero-point": -0.13, "spin–orbit": 0.0}, "dissociation_energy_of_BMe2(NC4H8)⁺_into_these_in_ωB97M-V_eV": 2.38}, {"dissociative attachment": "e⁻ + BMe2(NC4H8) → BMe2⁻ + NC4H8", "eV": {"ωB97M-V": 5.3, "PBE0-D3(BJ)": 5.22, "r²SCAN-D4": 5.06, "B2GP-PLYP-D3(BJ)": 5.33, "CCSD(T)": 5.2}, "agreement": "They agree on its sign, and span 0.27 eV (5% of ωB97M-V's).", "of_which_eV": {"zero-point": -0.29, "spin–orbit": 0.0}}, {"dissociative attachment": "e⁻ + BMe2(NC4H8) → BMe2 + NC4H8⁻", "eV": {"ωB97M-V": 4.86, "PBE0-D3(BJ)": 4.69, "r²SCAN-D4": 4.46, "B2GP-PLYP-D3(BJ)": 4.75, "CCSD(T)": 4.75}, "agreement": "They agree on its sign, and span 0.40 eV (8% of ωB97M-V's).", "of_which_eV": {"zero-point": -0.32, "spin–orbit": 0.0}}, {"ion pair": "e⁻ + BMe2(NC4H8) → BMe2⁻ + NC4H8⁺ (rearranged) + e⁻", "eV": {"ωB97M-V": 10.49, "PBE0-D3(BJ)": 10.52, "r²SCAN-D4": 10.46, "B2GP-PLYP-D3(BJ)": 10.51, "CCSD(T)": 10.42}, "agreement": "They agree on its sign, and span 0.10 eV (1% of ωB97M-V's).", "of_which_eV": {"zero-point": -0.18, "spin–orbit": 0.0}}]}], "notes": ["In ωB97M-V the lowest dissociative ionisation here is e⁻ + BMe2(NC4H8) → BMe(NC4H8)⁺ + CH3 + 2 e⁻, at 9.83 eV. It's the lowest in the other methods too.", "In ωB97M-V the lowest dissociative attachment here is e⁻ + BMe2(NC4H8) → BMe(NC4H8) + CH3⁻, at 4.43 eV. It's the lowest in the other methods too."]}, "structures": [{"species": "BMe2(NC4H8)", "spin": "singlet", "in_ωB97X-D3(BJ)": {"parts": [{"part": "B", "count": 1, "Hirshfeld_charge_e": 0.16}, {"part": "Me", "count": 2, "distances_Å": {"B–C": 1.589}, "Hirshfeld_charge_e": -0.09}, {"part": "NC4H8", "count": 1, "distances_Å": {"B–N": 1.402}, "Hirshfeld_charge_e": 0.01}], "angles_degrees": {"C–B–C": [120], "C–B–N": [120]}, "zero_point_energy_eV": 5.424, "atoms_Å": "B 0.000 0.000 0.000; C -1.153 1.075 0.198; H -1.978 0.930 -0.519; H -1.582 1.097 1.212; H -0.749 2.086 0.003; C 0.188 -0.711 -1.408; H -0.494 -1.579 -1.470; H 1.204 -1.085 -1.606; H -0.098 -0.043 -2.237; C 2.079 -0.122 3.091; C 2.338 -1.504 2.487; C 1.935 -1.306 1.025; N 0.848 -0.316 1.071; C 0.778 0.299 2.405; H 2.000 -0.127 4.188; H 2.893 0.568 2.814; H 3.377 -1.848 2.600; H 1.681 -2.251 2.963; H 1.600 -2.239 0.549; H 2.787 -0.920 0.437; H -0.096 -0.083 2.964; H 0.673 1.391 2.331"}}, {"species": "BMe2(NC4H8)⁺", "spin": "doublet", "⟨S²⟩_in_ωB97M-V": 0.75, "starts_relaxed": {"by the learned potential": 22, "by DFT": 2}, "in_ωB97X-D3(BJ)": {"parts": [{"part": "B", "count": 1, "Hirshfeld_charge_e": 0.27, "Hirshfeld_spin": 0.04}, {"part": "Me", "count": 2, "distances_Å": {"B–C": 1.554}, "Hirshfeld_charge_e": 0.04, "Hirshfeld_spin": 0.04}, {"part": "NC4H8", "count": 1, "distances_Å": {"B–N": 1.506}, "Hirshfeld_charge_e": 0.64, "Hirshfeld_spin": 0.89}], "angles_degrees": {"C–B–C": [127], "C–B–N": [117]}, "zero_point_energy_eV": 5.351, "atoms_Å": "B 0.000 0.000 0.000; C 0.809 -0.423 -1.258; H 0.449 0.078 -2.168; H 1.901 -0.309 -1.179; H 0.606 -1.504 -1.402; C -1.441 0.582 0.032; H -1.325 1.685 -0.004; H -2.026 0.350 0.934; H -2.016 0.308 -0.864; C 1.780 0.342 3.364; C 1.643 -1.180 3.242; C 1.380 -1.379 1.749; N 0.687 -0.169 1.329; C 0.747 0.856 2.361; H 1.590 0.717 4.378; H 2.788 0.671 3.066; H 2.534 -1.727 3.578; H 0.783 -1.546 3.826; H 0.796 -2.270 1.468; H 2.317 -1.413 1.156; H -0.272 0.911 2.795; H 0.951 1.840 1.908"}}], "run_times": ["ωB97X-D3(BJ) relaxations of a neutral species, with its vibrations, and its single points in four functionals and with spin–orbit coupling, and its ions at that structure, its Hartree–Fock orbitals and its dipole in small fields, in PySCF, 2 runs (18 to 22 atoms): 632 to 804 s each on 8 vCPUs (AMD EPYC).", "CCSD(T) in a quadruple-zeta basis, in PySCF, 6 runs (18 to 22 atoms): 296 to 3,995 s each on 16 vCPUs (AMD EPYC, Intel Xeon).", "CCSD(T) in a quadruple-zeta basis, in PySCF, with no result as it ran out of memory, 2 runs: 1,791 to 1,887 s each on 16 vCPUs (AMD EPYC, Intel Xeon).", "CCSD(T) in a quadruple-zeta basis, in PySCF, 2 runs (22 atoms): 2,662 to 3,979 s each on 32 vCPUs (AMD EPYC).", "search over the ions' shapes, conformers and spins, with the learned potential OrbMol-v2, 5 runs (4 to 22 atoms): 24 to 96 s each on 4 vCPUs (AMD EPYC).", "ωB97X-D3(BJ) relaxations of a cation, with its vibrations, and its single points in four functionals and with spin–orbit coupling, in PySCF, 2 runs (18 to 22 atoms): 429 to 957 s each on 8 vCPUs (Intel Xeon).", "ωB97X-D3(BJ) relaxations of an anion, in PySCF (22 atoms): 257 s on 8 vCPUs (AMD EPYC).", "search over shapes, conformers and spins, with the learned potential OrbMol-v2 (18 atoms): 43 s on 4 vCPUs (AMD EPYC).", "ωB97X-D3(BJ) relaxations of an anion, with its vibrations, and its single points in four functionals and with spin–orbit coupling, in PySCF (18 atoms): 707 s on 8 vCPUs (AMD EPYC).", "ωB97X-D3(BJ) relaxations of a neutral species, with its vibrations, and its single points in four functionals and with spin–orbit coupling, and its ions at that structure, its Hartree–Fock orbitals and its dipole in small fields, in PySCF, 3 runs (4 to 13 atoms): 35 to 532 s each on 4 vCPUs (AMD EPYC).", "CCSD(T) in a quadruple-zeta basis, in PySCF, 6 runs (4 to 9 atoms): 9 to 128 s each on 4 vCPUs (AMD EPYC, Intel Xeon).", "ωB97X-D3(BJ) relaxations of a cation, with its vibrations, and its single points in four functionals and with spin–orbit coupling, in PySCF, 3 runs (4 to 13 atoms): 17 to 335 s each on 4 vCPUs (AMD EPYC).", "ωB97X-D3(BJ) relaxations of an anion, with its vibrations, and its single points in four functionals and with spin–orbit coupling, in PySCF, 3 runs (4 to 13 atoms): 29 to 395 s each on 4 vCPUs (AMD EPYC).", "CCSD(T) in a quadruple-zeta basis, in PySCF, 6 runs (13 atoms): 98 to 626 s each on 8 vCPUs (AMD EPYC)."]}